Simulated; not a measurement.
{"series": "Ti on C's site in 3C-SiC, at each charge, as a scatterer of heat", "what_changes": "the charge", "about": "These values are gathered from the members' own records, and the series may have further members that aren't given here. A pair of members is compared in the methods that have both. The methods disagree on it if two put it in opposite orders, each by more than any stated margin, and it's otherwise too close to tell if one is within that margin. Signs are counted likewise. A percentage is null where the mean size is within the margin. Agreement between methods doesn't show that they're right.", "quantities": [{"quantity": "the thermal resistivity that 1e20 defects per cm³ add at 300 K, in m K/kW", "methods_and_checks": ["Each value is from VASP's force constants in that method, our T-matrix for one defect, and phono3py's Boltzmann equation, with our own sum over the three lowest branches. HSE06 and PBEsol take part of their force constants from r²SCAN, so the three aren't independent. Scattering by free carriers is left out, and for dopants that give them the measured added resistivity is typically four times r²SCAN's. For other impurities r²SCAN's is typically off by a factor of 1.6, either way. Both missed our pass mark of 1.5. Defects nearly always lower the conductivity, so the tally of signs says little here."], "members": [{"member": "a charge of +2", "note": "In r²SCAN the guest has moved 1.4 Å off the site of the C that it replaces, so it isn't a plain substitution, and is more like an interstitial beside a vacancy.", "r²SCAN": 3.84, "HSE06": 3.81, "PBEsol": 4.41}, {"member": "a charge of +1", "note": "In r²SCAN the guest has moved 1.3 Å off the site of the C that it replaces, so it isn't a plain substitution, and is more like an interstitial beside a vacancy.", "r²SCAN": 3.93, "HSE06": 3.98, "PBEsol": 4.32}], "agreement": {"all methods": {"on_each_member's_sign": {"agree": 2, "disagree": 0}, "on_each_pair's_order": {"agree": 0, "disagree": 1}}, "HSE06 against r²SCAN": {"on_each_member's_sign": {"agree": 2, "disagree": 0}, "on_each_pair's_order": {"agree": 1, "disagree": 0}, "mean_difference": 0.01, "mean_absolute_difference_as_percent_of_the_mean_size": 1.0, "mean_absolute_difference_in_changes_between_members_as_percent_of_their_mean_size": 88.9}, "PBEsol against r²SCAN": {"on_each_member's_sign": {"agree": 2, "disagree": 0}, "on_each_pair's_order": {"agree": 0, "disagree": 1}, "mean_difference": 0.48, "mean_absolute_difference_as_percent_of_the_mean_size": 12.4, "mean_absolute_difference_in_changes_between_members_as_percent_of_their_mean_size": 200.0}}}, {"quantity": "the fall in the conductivity, as a mean over directions, at 300 K with 1e20 defects per cm³, in per cent", "methods_and_checks": ["Each value is from VASP's force constants in that method, our T-matrix for one defect, and phono3py's Boltzmann equation, with our own sum over the three lowest branches. HSE06 and PBEsol take part of their force constants from r²SCAN, so the three aren't independent. Scattering by free carriers is left out, and for dopants that give them the measured added resistivity is typically four times r²SCAN's. For other impurities r²SCAN's is typically off by a factor of 1.6, either way. Both missed our pass mark of 1.5. Defects nearly always lower the conductivity, so the tally of signs says little here."], "members": [{"member": "a charge of +2", "note": "In r²SCAN the guest has moved 1.4 Å off the site of the C that it replaces, so it isn't a plain substitution, and is more like an interstitial beside a vacancy.", "r²SCAN": 64.7, "HSE06": 66.3, "PBEsol": 67.1}, {"member": "a charge of +1", "note": "In r²SCAN the guest has moved 1.3 Å off the site of the C that it replaces, so it isn't a plain substitution, and is more like an interstitial beside a vacancy.", "r²SCAN": 65.2, "HSE06": 67.3, "PBEsol": 66.6}], "agreement": {"margin": 1.0, "all methods": {"on_each_member's_sign": {"agree": 2, "disagree": 0}, "on_each_pair's_order": {"agree": 0, "disagree": 0, "too_close_to_tell": 1}}, "HSE06 against r²SCAN": {"on_each_member's_sign": {"agree": 2, "disagree": 0}, "on_each_pair's_order": {"agree": 0, "disagree": 0, "too_close_to_tell": 1}, "mean_difference": 1.85, "mean_absolute_difference_as_percent_of_the_mean_size": 2.8, "mean_absolute_difference_in_changes_between_members_as_percent_of_their_mean_size": null}, "PBEsol against r²SCAN": {"on_each_member's_sign": {"agree": 2, "disagree": 0}, "on_each_pair's_order": {"agree": 0, "disagree": 0, "too_close_to_tell": 1}, "mean_difference": 1.9, "mean_absolute_difference_as_percent_of_the_mean_size": 2.9, "mean_absolute_difference_in_changes_between_members_as_percent_of_their_mean_size": null}}}, {"quantity": "the guest's mean stiffness against being moved alone, as a change in per cent from that of the atom that it replaces", "methods_and_checks": ["Each value is from VASP's force constants in that method, our T-matrix for one defect, and phono3py's Boltzmann equation, with our own sum over the three lowest branches. HSE06 and PBEsol take part of their force constants from r²SCAN, so the three aren't independent. Scattering by free carriers is left out, and for dopants that give them the measured added resistivity is typically four times r²SCAN's. For other impurities r²SCAN's is typically off by a factor of 1.6, either way. Both missed our pass mark of 1.5."], "members": [{"member": "a charge of +2", "note": "In r²SCAN the guest has moved 1.4 Å off the site of the C that it replaces, so it isn't a plain substitution, and is more like an interstitial beside a vacancy.", "r²SCAN": 17.0, "HSE06": 16.0, "PBEsol": 19.0}, {"member": "a charge of +1", "note": "In r²SCAN the guest has moved 1.3 Å off the site of the C that it replaces, so it isn't a plain substitution, and is more like an interstitial beside a vacancy.", "r²SCAN": -2.0, "HSE06": -2.0, "PBEsol": 5.0}], "agreement": {"margin": 2.0, "all methods": {"on_each_member's_sign": {"agree": 1, "disagree": 0, "too_close_to_tell": 1}, "on_each_pair's_order": {"agree": 1, "disagree": 0}}, "HSE06 against r²SCAN": {"on_each_member's_sign": {"agree": 1, "disagree": 0, "too_close_to_tell": 1}, "on_each_pair's_order": {"agree": 1, "disagree": 0}, "mean_difference": -0.5, "mean_absolute_difference_as_percent_of_the_mean_size": 5.3, "mean_absolute_difference_in_changes_between_members_as_percent_of_their_mean_size": 5.3}, "PBEsol against r²SCAN": {"on_each_member's_sign": {"agree": 1, "disagree": 0, "too_close_to_tell": 1}, "on_each_pair's_order": {"agree": 1, "disagree": 0}, "mean_difference": 4.5, "mean_absolute_difference_as_percent_of_the_mean_size": 47.4, "mean_absolute_difference_in_changes_between_members_as_percent_of_their_mean_size": 26.3}}}]}